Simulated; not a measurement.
{"film": "amorphous In–Ga–Zn oxide (In:Ga:Zn = 2:1:2)", "defect": "an oxygen vacancy", "method": "Plane-wave PAW DFT in VASP 6.6.1, with the potentials In_d, Ga_d_GW, Zn, O and H, at 450 eV, in a periodic amorphous cell of about 72 metal atoms, made self-consistent at the one k-point (¼, ¼, ¼). Each run begins with a rough one in PBEsol, which in a charged cell gives a BRMIX warning, as it starts from neutral atoms. Every run is a single point at a structure that r²SCAN relaxed in our DFT code, in a cell that a learned potential had quenched. A defect's structure is a minimum from a search about one site. It needn't be the lowest there, nor its charge the stable one. The cell has one defect for about 100 O, and a uniform background cancels any charge. Its O are matched to the perfect film's by the least movement, which also names any vacant site, and a distance from the defect is from the nearest of that site and its H. The O K edge is the absorption of X-rays by one O's 1s electron, in the dipole approximation, as the mean of three polarisations. The cell is made self-consistent, without spin, with a whole 1s electron or half of one taken from that O and from the cell, in the meta-GGA r²SCAN or LAK. With that density held, the empty levels are found at four special k-points. A line's energy is its level, plus the cost in total energy of the whole hole in the same functional, plus one constant for each method, which puts crystalline ZnO's highest peak at 537.6 eV, the median of seven published spectra, which span 1.1 eV. Lines are Gaussians, 1 eV wide at half height, and there are no vibrations or excitations of a second electron. Everything is for 528 to 548 eV. The edge is where the cross-section first reaches 0.25 Mb, the mean energy is weighted by it, and a peak is a maximum that stands out by 3% of the highest. An initial-state shift is the depth of r²SCAN's 1s level with no hole, less the mean in the perfect cell. For that, the levels of the half of the atoms that lie furthest from the defect are aligned with the perfect cell's. The O is the hydroxyl's, or at a vacancy the one within 4 Å whose level the vacancy changes most, up or down. It's compared with the O at the same site of the perfect film. A film's spectrum would be the mean over all its O. The initial-state shifts aren't corrected for the charged defect's periodic images or background. In, Ga and Zn count as bonded to O within 2.65, 2.35 and 2.5 Å, and to H within 2.45, 2.2 and 2.25, and H to O within 1.3.", "film's_making": "The film is modelled by 7 cubic, periodic and stoichiometric cells of 161 atoms, with no surface and no hydrogen of their own. A learned potential cooled each from a melt, at 10 K/ps from 1,900 to 700 K, at no pressure. 1 more of this film's cells was dropped for beginning to crystallise. r²SCAN relaxed the cells to zero pressure, though a cube keeps a shear stress of about 1 GPa, and aged them: it put a vacancy (neutral, and +2) or a proton at each O, or a hydride beside each metal atom, relaxed, undid that and relaxed again, and kept any form that was over 0.04 eV lower with no O–O or metal–metal bond. A wider search can still find lower ones. A sputtered or ALD film isn't made so, and its structure may differ.", "known_errors": "At three sites in r²SCAN with a whole hole, a 3×3×3 mesh in place of the four k-points changed the cross-section by 1% on average, and moved the edge and peaks by at most 0.1 eV, though a faint peak can come or go. No larger cell was tried, and no second code has repeated a spectrum.", "lab_check": "Six measured peaks of crystalline β-Ga₂O₃, In₂O₃ and Mg(OH)₂ were compared with our nearest ones. On the scale that we had fixed beforehand, from the highest peaks of ZnO and MgO, r²SCAN's with a whole hole were 1.0 eV off on average, or 30% of the peaks' spacing, which misses our bar of 15%. That matched different peaks of MgO, so after seeing the spectra we set the scale here on ZnO alone. On it the miss is 0.5 eV (15%) with a whole hole in either functional, which is no fresh test. Half a hole does as well on the oxides, but gives no separate first peak in the hydroxide. The heights weren't checked, and we found no measured spectrum of a film like these or of a defect.", "series": "O K edges: oxygen vacancies in amorphous In–Ga–Zn oxide (In:Ga:Zn = 2:1:2)", "cell": {"name": "cell 6, site 137", "atoms_with_no_defect": "In28 Ga14 Zn28 O91", "side_Å": 12.82, "film's_density_g/cm³": 6.03}, "charge": "+2", "metals_about_the_vacant_site_in_the_perfect_film": "InGaZn2", "atoms_within_4_Å_of_the_defect_or_described_below,_by_their_numbers_in_this_cell,_xyz_in_Å": "the vacant site: 0.00 0.00 0.00; Ga 38: -2.03 -0.19 -0.34; O 124: -1.16 -0.06 -1.94; Zn 53: 0.09 -0.64 2.27; O 154: -1.77 -0.40 1.54; In 13: 0.77 -0.86 -2.31; O 133: 0.71 -2.38 -0.94; Zn 43: 2.16 1.77 -0.03; O 148: 1.56 -1.68 1.85; O 114: 1.81 0.94 -2.19; O 106: 0.56 2.88 -0.66; In 18: 2.49 -1.89 0.09; Zn 62: -1.32 2.91 -0.17; O 88: -2.78 1.52 -0.56; O 115: 3.22 0.05 -0.03; O 110: -0.05 1.03 3.27; O 127: -3.09 -1.70 -0.41; Zn 45: -1.91 1.30 2.85; O 74: 2.25 2.33 1.86; O 102: -2.18 2.82 1.67; In 26: 0.80 2.64 -2.89", "about_this_form": ["The film doesn't go back once this defect is undone, so its changes include a lasting rearrangement."], "O": "atom 154", "is": "the most changed O within 4 Å", "neighbours_(and_how_many_O_each_metal_has)": "Ga at 1.91 Å (4 O), Zn at 2.02 Å (4 O), Zn at 2.15 Å (4 O), In at 2.18 Å (5 O)", "from_the_defect_Å": 2.38, "in_the_perfect_film": "Ga at 1.98 Å (5 O), Zn at 2.00 Å (4 O), In at 2.10 Å (5 O), Zn at 2.13 Å (5 O)", "moved_from_there_Å": 0.34, "initial-state_shift_in_r²SCAN_eV": 1.15, "of_which_the_change_from_the_perfect_film_eV": 0.82, "absorption_in_the_perfect_film": {"cross-section_in_Mb_at_every_0.5_eV_from_528_eV": {"r²SCAN, whole hole": "0.00 0.00 0.00 0.00 0.00 0.01 0.05 0.16 0.34 0.48 0.60 0.70 0.79 1.02 1.15 1.02 0.83 0.71 0.67 0.68 0.62 0.57 0.56 0.58 0.64 0.65 0.62 0.59 0.55 0.51 0.46 0.39 0.37 0.36 0.34 0.34 0.36 0.37 0.35 0.33 0.32", "r²SCAN, half a hole": "0.00 0.00 0.00 0.00 0.01 0.03 0.09 0.21 0.36 0.51 0.62 0.63 0.74 0.94 1.11 1.16 1.05 0.89 0.86 0.81 0.72 0.65 0.67 0.74 0.78 0.78 0.77 0.76 0.75 0.70 0.57 0.49 0.46 0.43 0.41 0.43 0.44 0.42 0.40 0.37 0.34", "LAK, whole hole": "0.00 0.00 0.00 0.00 0.00 0.02 0.07 0.18 0.35 0.47 0.61 0.73 0.83 1.01 1.06 0.93 0.78 0.68 0.65 0.65 0.58 0.55 0.53 0.54 0.60 0.62 0.60 0.57 0.54 0.50 0.45 0.39 0.36 0.36 0.34 0.34 0.37 0.37 0.35 0.33 0.32"}, "peaks_in_eV_(and_Mb)": {"r²SCAN, whole hole": "535.0 (1.15), 540.3 (0.66), 546.3 (0.38)", "r²SCAN, half a hole": "535.4 (1.16), 540.1 (0.78)", "LAK, whole hole": "534.8 (1.07), 540.4 (0.62), 546.2 (0.38)"}, "edge_eV": {"r²SCAN, whole hole": 531.77, "r²SCAN, half a hole": 531.63, "LAK, whole hole": 531.7}, "mean_energy_eV": {"r²SCAN, whole hole": 538.66, "r²SCAN, half a hole": 538.9, "LAK, whole hole": 538.63}}, "absorption_with_the_defect": {"cross-section_in_Mb_at_every_0.5_eV_from_528_eV": {"r²SCAN, whole hole": "0.00 0.00 0.00 0.00 0.00 0.00 0.01 0.06 0.18 0.53 0.94 1.05 1.04 1.07 1.04 0.94 0.80 0.76 0.77 0.68 0.59 0.55 0.49 0.45 0.44 0.48 0.47 0.43 0.41 0.43 0.43 0.44 0.44 0.40 0.36 0.38 0.39 0.43 0.43 0.39 0.35", "r²SCAN, half a hole": "0.00 0.00 0.00 0.00 0.00 0.01 0.03 0.09 0.24 0.49 0.81 1.03 1.10 1.14 1.09 0.99 0.96 1.06 1.05 0.91 0.78 0.68 0.58 0.54 0.58 0.61 0.58 0.54 0.54 0.54 0.55 0.56 0.50 0.42 0.42 0.43 0.48 0.51 0.47 0.41 0.39", "LAK, whole hole": "0.00 0.00 0.00 0.00 0.00 0.00 0.02 0.07 0.23 0.65 1.00 1.02 1.01 1.03 0.99 0.88 0.74 0.73 0.73 0.63 0.55 0.52 0.47 0.42 0.42 0.45 0.45 0.41 0.40 0.42 0.43 0.43 0.44 0.40 0.35 0.37 0.39 0.42 0.42 0.38 0.34"}, "peaks_in_eV_(and_Mb)": {"r²SCAN, whole hole": "534.6 (1.07), 540.7 (0.48), 543.8 (0.45), 546.8 (0.44)", "r²SCAN, half a hole": "534.5 (1.14), 536.7 (1.08), 540.5 (0.61), 546.4 (0.51)", "LAK, whole hole": "533.2 (1.04), 540.7 (0.45), 543.9 (0.44), 546.7 (0.43)"}, "edge_eV": {"r²SCAN, whole hole": 532.14, "r²SCAN, half a hole": 532.02, "LAK, whole hole": 532.03}, "mean_energy_eV": {"r²SCAN, whole hole": 538.55, "r²SCAN, half a hole": 538.72, "LAK, whole hole": 538.48}}, "change_from_the_perfect_film_eV": {"edge": {"r²SCAN, whole hole": 0.36, "r²SCAN, half a hole": 0.39, "LAK, whole hole": 0.32}, "mean energy": {"r²SCAN, whole hole": -0.11, "r²SCAN, half a hole": -0.17, "LAK, whole hole": -0.15}}, "run_times": ["r²SCAN ground state, with core levels and field gradients, in VASP, 2 runs (160 to 161 atoms): 481 to 669 s each on 16 vCPUs (AMD EPYC, Intel Xeon).", "r²SCAN single point with a core hole, and its absorption at that density, in VASP, 2 runs (160 to 161 atoms): 2,480 to 2,765 s each on 16 vCPUs (AMD EPYC).", "r²SCAN single point with half a core hole, and its absorption at that density, in VASP, 2 runs (160 to 161 atoms): 1,948 to 2,004 s each on 16 vCPUs (Intel Xeon).", "LAK single point with a core hole, and its absorption at that density, in VASP, 2 runs (160 to 161 atoms): 1,370 to 1,495 s each on 16 vCPUs (AMD EPYC, Intel Xeon).", "LAK ground state, with core levels and field gradients, in VASP, 2 runs (160 to 161 atoms): 519 to 859 s each on 16 vCPUs (AMD EPYC, Intel Xeon)."]}